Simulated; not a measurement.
{"formula": "Ba9Sc2Si6O24", "space_group": "R-3", "property": "dielectric response", "method": {"name": "r²SCAN perturbation theory, at 0 K", "program": "dft", "known_error": "In our tests against measurements, in r²SCAN, electronic permittivities under 5, in transition metals' compounds, were typically 10% off (4 crystals), and static ones under 20 were 4% off (85, mostly measured at room temperature)."}, "notes": ["The indices and the reflectance, at normal incidence, hold well below the gap and above the vibrations, and the polarisability is by Clausius and Mossotti's relation. A single permittivity is a mean over directions, and the single index and the reflectance follow from the mean electronic permittivity. The principal indices are listed lowest first, and the birefringence is their spread.", "Tensors have x along a and y in the plane of a and b, and a Born tensor is that of the atom at its site's listed position, with a row for each direction of the field. An element's sites are numbered in the structure's order.", "The listed frequencies are harmonic, at Γ and transverse, with each degenerate set given once. Stability away from Γ wasn't calculated.", "The remaining notes are on the crystal's structure and ground state.", "The gap in r²SCAN is typically 20 to 30% too narrow, by our tests."], "structure": {"cell": {"a": 9.882, "c": 21.979}, "sites": [["Ba", "3a", 0, 0, 0], ["Ba", "6c", 0, 0, 0.3364], ["Ba", "18f", 0.0043, 0.3103, 0.5579], ["Sc", "6c", 0, 0, 0.1646], ["Si", "18f", 0.0054, 0.359, 0.4095], ["O", "18f", 0.0046, 0.1986, 0.4263], ["O", "18f", 0.0094, 0.1774, 0.7812], ["O", "18f", 0.01, 0.8334, 0.8944], ["O", "18f", 0.0244, 0.41, 0.3394]], "relaxed_in": "r²SCAN", "starting_structure": "a calculated one from the Materials Project"}, "values": {"static_permittivity": 15.2, "electronic_permittivity": 3.35, "ionic_permittivity": 11.8, "refractive_index": 1.83, "principal_refractive_indices": [1.826, 1.826, 1.838], "birefringence": 0.012, "reflectance_below_the_gap": 0.086, "electronic_polarisability_Å3_per_formula_unit": 64.9, "static_permittivity_tensor": [[16.5, 0, 0], [0, 16.5, 0], [0, 0, 12.6]], "electronic_permittivity_tensor": [[3.33, 0, 0], [0, 3.33, 0], [0, 0, 3.38]], "born_charges_e": [{"site": "Ba1", "mean": 2.74, "tensor": [[2.6, -0.04, 0], [0.04, 2.6, 0], [0, 0, 3.02]]}, {"site": "Ba2", "mean": 2.72, "tensor": [[2.73, 0.02, 0], [-0.02, 2.73, 0], [0, 0, 2.71]]}, {"site": "Ba3", "mean": 2.74, "tensor": [[2.77, 0.12, 0.2], [0.1, 2.66, -0.19], [0.23, -0.18, 2.78]]}, {"site": "Sc", "mean": 4.09, "tensor": [[4.15, -0.02, 0], [0.02, 4.15, 0], [0, 0, 3.99]]}, {"site": "Si", "mean": 3.12, "tensor": [[3.14, 0.18, 0.05], [0.19, 3.0, -0.03], [0.01, 0.03, 3.22]]}, {"site": "O1", "mean": -2.05, "tensor": [[-2.25, 0.01, 0.04], [0.04, -2.24, -0.12], [0.09, -0.19, -1.66]]}, {"site": "O2", "mean": -2.26, "tensor": [[-1.93, 0.46, -0.28], [0.47, -2.68, 0.7], [-0.29, 0.66, -2.16]]}, {"site": "O3", "mean": -2.25, "tensor": [[-2.17, 0.57, -0.39], [0.52, -2.52, 0.48], [-0.34, 0.45, -2.07]]}, {"site": "O4", "mean": -2.03, "tensor": [[-1.61, -0.19, 0.02], [-0.18, -1.61, 0.09], [0.03, 0.12, -2.86]]}], "infrared_active_frequencies_cm-1": [50, 73, 85, 97, 101, 116, 118, 121, 140, 143, 145, 156, 165, 175, 192, 195, 214, 227, 252, 260, 301, 310, 334, 357, 386, 394, 465, 479, 493, 498, 534, 549, 809, 833, 834, 879, 888, 948, 999, 1007], "permittivity_that_each_adds": [1.77, 0.0, 0.38, 0.92, 0.02, 0.06, 0.14, 0.14, 0.72, 0.08, 2.61, 1.82, 0.01, 0.11, 0.01, 0.05, 0.01, 0.0, 0.41, 0.01, 0.95, 0.49, 0.17, 0.05, 0.06, 0.0, 0.04, 0.01, 0.08, 0.08, 0.0, 0.02, 0.29, 0.07, 0.03, 0.08, 0.04, 0.01, 0.03, 0.09], "other_optical_frequencies_cm-1": [61, 76, 81, 87, 93, 97, 117, 119, 126, 137, 148, 148, 163, 180, 192, 197, 218, 238, 241, 253, 274, 307, 358, 367, 391, 398, 476, 486, 497, 522, 540, 548, 805, 823, 832, 871, 885, 944, 989, 997], "highest_polar_longitudinal_frequency_cm-1": 1061}, "ground_state": {"method": "r²SCAN", "program": "dft", "energy_above_hull_meV_per_atom": 0, "magnetic_order": "none"}, "notes_on_the_results": {"notes": ["Of the 11.8 that the ions add to the mean permittivity, 2.61 comes from the vibration at 145 cm⁻¹ (kinetic energy 51% O and 38% Ba), 1.82 from that at 156 cm⁻¹ (43% O, 40% Ba and 12% Si) and 1.77 from that at 50 cm⁻¹ (91% Ba). The polar vibrations' mean frequency, weighted by what each adds and taken over inverse squares, is 101 cm⁻¹.", "The lowest optical vibration's kinetic energy is 91% Ba, and the highest one's 56% O and 44% Si.", "The structure's symmetry forbids piezoelectricity."]}, "run_times": {"this_property": ["r²SCAN DFPT Γ-point phonons, permittivity and Born charges with their ground state (41 atoms, 3×3×3 k-mesh, further k-points of its own for the field's response): 96 s on 16 vCPUs (Intel Xeon)."]}}